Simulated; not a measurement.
{"formula": "ZrMnAs", "space_group": "P-62m", "property": "Bader charges", "method": {"name": "r²SCAN, with Bader's analysis of the density", "program": "our DFT code", "known_error": "In our tests on over 100 crystals, our DFT code's and VASP's mean charges of an element differed by 0.01 e in the median, and by about 0.3 e at most, in perchlorates, where our DFT code's match a calculation with all the electrons."}, "notes": ["Sites are numbered by element in the order of the structure's list, and are given only where an element's atoms differ by 0.05 e or more.", "A Bader charge is not an oxidation state: in a salt it's usually smaller, and in an alloy it also counts how the atoms share the space.", "Our own script averages the atoms' charges, and gives any maximum of the density on a bond between two like atoms of a non-metal or metalloid to those atoms.", "Electrons between the atoms, as in an electride, count as an atom's unless the density has a maximum there.", "The remaining notes are on the crystal's structure and ground state.", "A non-collinear magnetic order, of which none was calculated, may be lower.", "r²SCAN can give a metal moments that are too large, or that the real one lacks, and can choose the wrong order.", "r²SCAN's large moments on Mn made several metals' volumes over 5% too large in our tests."], "caution": "The crystal's structure or ground state is in some doubt; see the notes after the results.", "values": {"mean_charges_e": {"Zr": 1.37, "Mn": 0.25, "As": -1.62}, "charges_of_unlike_sites_e": {"As1": -1.49, "As2": -1.68}, "mean_basin_volumes_Å3": {"Zr": 14.9, "Mn": 13.7, "As": 21.6}}, "structure": {"cell": {"a": 6.815, "c": 3.741}, "sites": [["Zr", "3f", 0.4073, 0, 0], ["Mn", "3g", 0.7533, 0, 0.5], ["As", "1a", 0, 0, 0], ["As", "2d", "1/3", "2/3", 0.5]], "relaxed_in": "r²SCAN", "starting_structure": "a calculated one from the Alexandria database"}, "ground_state": {"method": "r²SCAN", "program": "our DFT code", "energy_above_hull_meV_per_atom": 26, "magnetic_order": "antiferromagnetic"}, "notes_on_the_results": {"notes": ["The remaining notes are on the crystal's structure and ground state.", "In its magnetic order, a distortion strains the crystal by up to 0.3% and shifts atoms by up to 0.02 Å, which is averaged out in the structure that is given."]}, "run_times": {"this_property": ["Our DFT code, r²SCAN single point with Bader charges (18 atoms, 300 k-points, spin-polarised): 52 s on 16 vCPUs (AMD EPYC)."]}}